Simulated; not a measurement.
{"film": "amorphous Ga–Zn oxide (Ga:Zn = 5:1)", "defect": "one H in an oxygen vacancy", "series": "Single H atoms in oxygen vacancies in amorphous Ga–Zn oxide (Ga:Zn = 5:1), from site to site", "method": "Plane-wave PAW DFT in our DFT code, at the one k-point (¼, ¼, ¼) and at the film's own fixed lattice. r²SCAN found the structures, with the middle of a smooth cutoff at 330 eV in the searches and then at 540 eV. HSE06, DD-PBE0 and HISS are single points at those structures, at 510 eV. DD-PBE0 has 1/ε∞ = 0.309 of exact exchange, by the film's calculated ε∞, and HISS is a double range-separated hybrid. An even number of electrons was relaxed without spin, and then tested for a lower magnetic state in r²SCAN, but in the hybrids only at saddles with a narrow gap. \"HSE06, relaxed\" is no single point, but has each structure converged again in HSE06. At each charge DFT relaxed starting structures about the site, and for a full shell that stayed there a learned potential proposed more. The lowest form at the site was taken, which needn't be the lowest in the cell. Where hops were searched, it then settled, step by step, into any lower minimum that it reaches with its electrons kept, either over less than 0.2 eV or, if that minimum is no hop away, by a way no higher than its lowest hop. Values are for the settled form unless they say otherwise. Only forms with the H on metal were searched, and a hydroxyl beside trapped electrons may lie lower. Further electrons count as the defect's if a metal within 4.2 Å of the H has a good share of them, so their trap may be a new bond beside it. Some starts at −1 moved metals or an O by 1 to 3 Å to make room for one, and how fast such a form arises is unknown. The learned potential followed up only the first round of those starts, and only where that gave a new or lower form. A formation energy has the Fermi level at the conduction edge, counts O from ½O₂ and H from ½H₂ at rest, and has Kumagai and Oba's correction for a charge's images. A level (q/q′) is the Fermi level at which those charges tie. Levels are counted from the same method's conduction edge in the perfect cell, with its atoms at rest, so a negative one is in the gap and a positive one in the band. That edge is at Γ, from a 2×2×2 mesh. Electrons that spread over more than a quarter of the atoms are the band's, and give no value. Atoms' shares and charges, lengths and harmonic wavenumbers are r²SCAN's. A free energy adds the ideal gas and three modes for each atom that comes or goes, and no other change in the film's vibrations or edges. To see whether the glass itself had relaxed, each full shell's form was undone, with any missing O put back in the best of up to 25 holes. A form one hop away wasn't, and may include such a gain. It's the end of one of the lowest few hops, and others may end lower. In, Ga and Zn count as bonded to O within 2.65, 2.35 and 2.5 Å, and to H within 2.45, 2.2 and 2.25. A bond to O is broken or made if it passes that by 0.15 Å on both sides. Coordinates are in Å from the O, the vacant site, the H or the middle of two H.", "film's_making": "The film is modelled by 8 cubic, periodic and stoichiometric cells of 174 atoms, with no surface and no hydrogen of their own. A learned potential cooled each from a melt, at 10 K/ps from 1,900 to 700 K, at no pressure. r²SCAN relaxed the cells to zero pressure, though a cube keeps a shear stress of about 1 GPa, and aged them: it put a vacancy (neutral, and +2) or a proton at each O, or a hydride beside each metal atom, relaxed, undid that and relaxed again, and kept any form that was over 0.04 eV lower with no O–O or metal–metal bond. A wider search can still find lower ones. A sputtered or ALD film isn't made so, and its structure may differ.", "known_errors": "At 34 sites r²SCAN's search was repeated with twice the effort and another seed. Of their 60 forms, 49 kept their energy within 0.05 eV. Seven came out lower, by up to 0.4 eV (about 30% of r²SCAN's gap), and four higher, by up to 0.75. Forms in five compositions were relaxed again in cells eight times as large, in r²SCAN at the lower cutoff and with no new search. Some bare vacancies then gave their electrons to the band, and fell by 0.4 to 1.5 eV (30% of r²SCAN's gap or more), so the small cell can hold forms that a film wouldn't. They were all three neutral ones whose filled level lay within 0.3 eV of the conduction edge, three of 13 from there to 0.7, and seven of nine at +1 within 0.6, but none of 13 deeper forms. With electrons kept at the defect, 39 levels moved by 0.05 eV (root mean square; 4% of that gap), and 81 formation energies by 0.06, but 20 others, in which more than five atoms move over 0.5 Å, by 0.18 (15%). At the same structures, 16 r²SCAN levels differed in VASP by 0.04 eV, and 40 formation energies by 0.07 (root mean squares; 3 and 5% of the gap). From each method's conduction edge, 29 levels lay on average 0.57 eV higher in r²SCAN than in the RPA with G₀W₀'s edge, and 0.40 higher in HSE06 (19 and 14% of G₀W₀'s gap). DD-PBE0's and HISS's differed from the RPA's by 2 and 5% of it (root mean squares), though their gaps are 17% wider. Those tests were made before starts that rearrange the film were added at −1. With about twice the starts, that form's energy then stayed within 0.05 eV at 11 of 16 sites, fell at two, by up to 0.7 eV (about half of r²SCAN's gap), and rose at three, by up to 0.5. In cells eight times as large, 20 forms with two electrons trapped beside one H were relaxed again too. Five of the nine whose filled level lay over r²SCAN's conduction edge or within 0.3 eV of it gave them to the band, but none of 11 deeper ones. With their electrons kept, their levels moved by 0.05 eV (root mean square; 3% of r²SCAN's gap). ", "lab_check": "We found no measured thermodynamic level or formation energy of this defect in an amorphous film, so those and their trends with composition are unchecked. In crystalline ZnO, r²SCAN makes H on an O site a shallow donor, as is observed. Five of hydrogen's harmonic wavenumbers in crystalline ZnO and In₂O₃ were 5.3% from measured ones in r²SCAN (root mean square, with the stretches' anharmonicity taken out), which just misses our bar of 5%. This defect's two were 8% low and 5% high. HSE06's gap of amorphous InGaZnO₄ is 21% under measured ones, and DD-PBE0's and HISS's are 8 to 9% over.", "cell": {"atoms": "Ga60 Zn12 O102", "side_Å": 12.78, "film's_density_g/cm³": 5.2}, "site": "cell 6, site 113 (Ga3), an O that was chosen at random, apart from its cell's others", "that_O_in_the_perfect_film": {"its_metals_(and_how_many_O_each_has)": "Ga at 1.83 Å (4 O), Ga at 1.84 Å (4 O), Ga at 1.92 Å (4 O)", "Bader_charge_e": -1.33, "electron's_potential_energy_over_the_mean_at_O_eV": -0.81, "atoms_within_3.5_Å_xyz": "O 0.00 0.00 0.00; Ga -1.78 -0.36 -0.16; Ga 0.64 1.73 0.12; Ga 1.02 -0.94 -1.33; O -0.22 -2.23 -1.61; O 2.54 -1.17 -0.34; O -0.49 2.67 -0.95; O -2.17 -1.76 0.94; O 1.42 0.44 -2.57; O 2.41 1.73 -0.25; O 0.62 2.31 1.87; O -2.51 -0.64 -1.82; O -3.07 0.89 0.27; O 0.00 -0.37 3.20; O 1.11 -2.61 1.57; Ga -0.77 -2.90 1.38; Ga 1.61 -1.20 2.71"}, "cell's_gap_eV": {"r²SCAN": 2.15, "HSE06": 3.37, "DD-PBE0": 4.68, "HISS": 4.33, "HSE06, relaxed": 3.42}, "calculated_static_permittivity_in_the_correction": 11.0, "charges": [{"charge": "+1", "starting_structures": "27", "hydrogen_is": "H on metal", "hydrogen": [{"nearest_O_Å": 2.781, "its_metals": "Ga at 1.67 Å (3 O), Ga at 1.69 Å (3 O)", "Bader_charge_e": -0.45}], "from_the_chosen_site_Å": 0.27, "film's_change": {"furthest_move": "Ga by 0.95 Å", "move_over_0.5_Å": "2 Ga", "bonds_broken": "2 Ga–O", "bonds_made": "1 Ga–O"}, "atoms_within_3.5_Å_xyz": "H 0.00 0.00 0.00; Ga -1.55 -0.50 -0.35; Ga 0.60 1.58 -0.07; O -1.91 -1.85 0.79; O -0.04 -2.21 -1.70; O -0.48 2.49 -1.17; O 0.71 2.16 1.67; Ga 1.54 -1.37 -1.95; O 2.57 -1.20 -0.44; O 2.35 1.70 -0.45; O -2.85 0.75 0.13; O -2.25 -0.67 -2.01; O 0.13 -0.53 3.05; O 1.57 0.34 -2.77; Ga -0.54 -3.04 1.22; O 1.33 -2.79 1.52; Ga 0.15 1.29 3.21", "H's_wavenumbers_cm⁻¹": [1711, 1084, 630], "formation_energy_eV": {"r²SCAN": 4.67, "HSE06": 4.8, "DD-PBE0": 5.39, "HISS": 5.41, "HSE06, relaxed": 4.82}, "of_which_the_images'_correction_in_r²SCAN_eV": 0.12, "a_lower_form_one_hop_away": {"hop": "from H on metal to a hydroxyl", "barrier_in_r²SCAN_eV": 1.31, "formation_energy_eV": {"r²SCAN": 4.15, "HSE06": 4.15, "DD-PBE0": 4.73, "HISS": 4.71, "HSE06, relaxed": 4.17}}, "to_add_for_a_free_energy_eV": {"for its O, against 0.2 bar of O₂": {"100 °C": -0.41}, "for its H, against 0.05 bar of H₂": {"100 °C": 0.33}, "note": "Those two gases can't be in equilibrium together. In H₂, water sets a far lower potential for O, which wasn't calculated."}}, {"charge": "0", "starting_structures": "10, of which 6 gave electrons to the conduction band", "hydrogen_is": "H on metal", "hydrogen": [{"nearest_O_Å": 2.463, "its_metals": "Ga at 1.69 Å (3 O), Ga at 1.78 Å (4 O), Ga at 2.10 Å (3 O)", "Bader_charge_e": -0.45}], "trapped_electrons": {"of_the_highest_filled_level": "Ga with 3 O has 27% (and gains 0.53 e), Ga with 3 O has 8% (and gains 0.27 e)", "closest_of_those_metals": "Ga–Ga at 2.70 Å, against 3.21 in the perfect film"}, "from_the_chosen_site_Å": 0.59, "film's_change": {"furthest_move": "Ga by 0.41 Å", "bonds_broken": "1 Ga–O"}, "trapped_electrons'_Kohn–Sham_level_eV": {"r²SCAN": -0.42, "HSE06": -1.08, "DD-PBE0": -2.23, "HISS": -1.71, "HSE06, relaxed": -1.09}, "formation_energy_eV": {"r²SCAN": 5.71, "HSE06": 5.64, "DD-PBE0": 5.73, "HISS": 5.98, "HSE06, relaxed": 5.62}}, {"charge": "−1", "starting_structures": "54, of which 12 gave electrons to the conduction band, 4 trapped their charge elsewhere in the film and 2 went to another place or bonding", "hydrogen_is": "H on metal", "hydrogen": [{"nearest_O_Å": 2.407, "its_metals": "Ga at 1.60 Å (3 O)", "Bader_charge_e": -0.45}], "trapped_electrons": {"of_the_highest_filled_level": "Ga with 3 O has 18% (and gains 0.68 e), Ga with 3 O has 13% (and gains 0.54 e)", "closest_of_those_metals": "Ga–Ga at 2.43 Å, against 3.06 in the perfect film"}, "from_the_chosen_site_Å": 1.89, "film's_change": {"furthest_move": "Ga by 0.40 Å"}, "atoms_within_3.5_Å_xyz": "H 0.00 0.00 0.00; Ga -0.65 -0.74 -1.26; Ga 1.05 0.79 1.87; Ga 1.67 0.82 -1.35; O 1.76 1.60 0.38; O -2.20 0.25 -1.08; O 1.18 -1.05 1.93; O -1.05 -2.40 -0.51; O -0.46 1.75 2.40; O -1.20 2.82 -0.05; O 0.59 1.92 -2.39; Ga -2.72 1.70 -0.13; Zn -0.47 -1.95 2.68; Ga 1.96 -1.31 -2.48; O -1.24 -1.14 -3.03", "H's_wavenumbers_cm⁻¹": [1738, 804, 678], "trapped_electrons'_Kohn–Sham_level_eV": {"r²SCAN": -1.18, "HSE06": -1.95, "DD-PBE0": -3.11, "HISS": -2.63, "HSE06, relaxed": -1.9}, "formation_energy_eV": {"r²SCAN": 5.1, "HSE06": 4.73, "DD-PBE0": 4.31, "HISS": 4.73, "HSE06, relaxed": 4.7}, "of_which_the_images'_correction_in_r²SCAN_eV": 0.13, "to_add_for_a_free_energy_eV": {"for its O, against 0.2 bar of O₂": {"100 °C": -0.41}, "for its H, against 0.05 bar of H₂": {"100 °C": 0.31}, "note": "Those two gases can't be in equilibrium together. In H₂, water sets a far lower potential for O, which wasn't calculated."}}], "level_(+1/−1)_from_the_conduction_edge_eV": {"r²SCAN": 0.21, "HSE06": -0.03, "DD-PBE0": -0.54, "HISS": -0.34, "HSE06, relaxed": -0.06}, "that_level_with_the_lower_forms_one_hop_away_eV": {"r²SCAN": 0.47, "HSE06": 0.29, "DD-PBE0": -0.21, "HISS": 0.01, "HSE06, relaxed": 0.27}, "stable_charge_at_the_conduction_edge,_before_any_hop": {"r²SCAN": "+1", "HSE06": "−1", "DD-PBE0": "−1", "HISS": "−1", "HSE06, relaxed": "−1"}, "those_methods_agree_on_it": false, "formation_energy_of_this_site's_vacancy_with_no_H,_before_any_settling_elsewhere,_by_charge_eV": {"+2": {"r²SCAN": 5.67, "HSE06": 5.98, "DD-PBE0": 7.17, "HISS": 7.17, "HSE06, relaxed": 6.02}, "0": {"r²SCAN": 3.68, "HSE06": 3.46, "DD-PBE0": 3.52, "HISS": 3.7, "HSE06, relaxed": 3.45}}, "energy_of_filling_it_from_H₂,_for_each_H,_with_electrons_at_the_conduction_edge_eV": {"from charge 0 to +1": {"r²SCAN": 0.99, "HSE06": 1.34, "DD-PBE0": 1.86, "HISS": 1.71, "HSE06, relaxed": 1.37}, "from charge +2 to +1": {"r²SCAN": -1.0, "HSE06": -1.18, "DD-PBE0": -1.78, "HISS": -1.76, "HSE06, relaxed": -1.2}}, "notes": ["At charge +1, the film doesn't go back once the defect is undone, but in r²SCAN stays 0.29 eV over where it began.", "At charge 0, in r²SCAN, the highest filled level lies over the conduction edge or within 0.6 eV of it, so in a larger cell the band may take its electrons.", "At charge −1, a start in which the vacancy or its H went to another place or bonding lay 0.2 eV lower in the search.", "In HSE06, HISS and relaxed HSE06, the other charge is the stable one after that hop."], "note_on_the_runs": "A run of rough relaxations has up to four, with the time of all and the steps of the longest.", "run_times": ["rough r²SCAN relaxations of a search, in our DFT code, 34 runs (174 atoms): 75 to 2,199 s each on 4 vCPUs (AMD EPYC, Intel Xeon).", "relaxations with a learned potential, and not DFT, 2 runs (174 atoms): 6 to 7 s each on one shared H100.", "rough r²SCAN relaxations of a search, in our DFT code, 7 runs (174 atoms): 102 to 1,050 s each on 8 vCPUs (AMD EPYC 9755).", "r²SCAN relaxation and single point, in our DFT code, 3 runs (174 atoms): 13 to 21 s each on one H100.", "single points in HSE06, DD-PBE0, HISS, with the search for lower states, in our DFT code, 4 runs (174 atoms): 38 to 147 s each on one H100.", "HSE06 relaxation and single point, in our DFT code, 4 runs (174 atoms): 21 to 52 s each on one H100.", "r²SCAN force constants by finite differences, in our DFT code, 3 runs (174 atoms): 324 to 514 s each on 8 vCPUs (AMD EPYC 9755, Intel Xeon).", "rough r²SCAN relaxations of a search, in our DFT code, 2 runs (174 atoms): 11 to 26 s each on one H100.", "r²SCAN relaxation and single point, in our DFT code, 2 runs (174 atoms): 512 to 545 s each on 8 vCPUs (AMD EPYC, Intel Xeon).", "the molecule O₂ in each method, in our DFT code (2 atoms): 44 s on one H200.", "the molecule H₂ in each method, in our DFT code (2 atoms): 41 s on one H200.", "single points in r²SCAN, HSE06, DD-PBE0, HISS, with the search for lower states, in our DFT code (174 atoms): 133 s on one H100.", "single points in HSE06, with the search for lower states, in our DFT code (174 atoms): 40 s on one H100."]}